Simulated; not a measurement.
{"formula": "Nb3VGa2C2", "space_group": "P3m1", "property": "orbital make-up of the electronic states", "method": {"name": "r²SCAN, with Löwdin's projections of the states", "program": "our DFT code", "known_error": "In our tests on 61 crystals, our DFT code and VASP agreed within 0.05 eV on a centre and 1 point on a share nine times in ten, but another choice of orbitals often changes a share by 10 to 60% of itself, and typically moves a centre by 0.1 eV, or by 0.3 for an early metal's d and 0.7 for a metal's p."}, "notes": ["Our DFT code projects the states on free atoms' orbitals, made orthogonal by Löwdin's method, and our own script averages over energy, so counts and shares are approximate.", "A shell's centre is the mean energy of the middle 80% of its filled states, over all its element's atoms, and its marks are the means around their 10% and 90% points. Its count includes its share of the bonds, so a formally empty shell has one too.", "Energies are from the Fermi level, and states are counted down to −17 eV. A shell may have gaps between its marks, so its centre is a mean and needn't be a level. Weight in a distant band can pull a mark far out, and the centre too.", "Densities of states are of both spins, and are converged to about 5%, except beside narrow peaks and in dips. Those at the Fermi level are averaged over about 0.1 eV, so beside a steep edge they take in its tail.", "The rest of the states lies in shells that aren't named, such as most elements' outer s, or in no orbital, as between the atoms. Most metals' empty p shells aren't projected on, so their neighbours' counts and shares take in part of that weight."], "caution": "The crystal's structure or ground state is in some doubt; see the notes after the results.", "structure": {"cell": {"a": 3.091, "c": 13.358}, "sites": [["Nb", "1a", 0, 0, 0], ["Nb", "1a", 0, 0, 0.3281], ["Nb", "1b", "1/3", "2/3", 0.5141], ["V", "1b", "1/3", "2/3", 0.8303], ["Ga", "1a", 0, 0, 0.6781], ["Ga", "1b", "1/3", "2/3", 0.1642], ["C", "1c", "2/3", "1/3", 0.4211], ["C", "1c", "2/3", "1/3", 0.9052]], "relaxed_in": "r²SCAN", "starting_structure": "a calculated one from the Open Quantum Materials Database"}, "values": {"filled_shells": {"Nb 4d": {"electrons_per_atom": 4.1, "centre_eV": -3.3, "lower_mark_eV": null, "upper_mark_eV": -0.7}, "V 3d": {"electrons_per_atom": 3.8, "centre_eV": -2.51, "lower_mark_eV": -6.1, "upper_mark_eV": -0.3}, "Ga 4s": {"electrons_per_atom": 1.1, "centre_eV": -6.47, "lower_mark_eV": -9.0, "upper_mark_eV": -3.4}, "Ga 4p": {"electrons_per_atom": 2.1, "centre_eV": -3.07, "lower_mark_eV": -7.5, "upper_mark_eV": -1.3}, "C 2p": {"electrons_per_atom": 3.2, "centre_eV": -4.69, "lower_mark_eV": -6.0, "upper_mark_eV": -3.2}}, "states_at_the_fermi_level_per_eV_per_atom": 0.46, "mean_states_per_eV_per_atom_in_ranges_from_the_fermi_level": {"−1.5 to 0 eV": 0.37, "−0.3 to 0 eV": 0.46, "0 to 0.3 eV": 0.42, "0 to 1.5 eV": 0.61}, "shares_at_the_fermi_level_percent": {"Nb 4d": 54, "V 3d": 32, "Ga 4p": 8, "C 2p": 3, "the rest": 2}, "states_at_the_fermi_level_per_eV_per_atom_of_its_element": {"Nb 4d": 0.66, "V 3d": 1.15, "Ga 4s": 0.004, "Ga 4p": 0.15, "C 2p": 0.063}}, "ground_state": {"method": "r²SCAN", "program": "our DFT code", "energy_above_hull_meV_per_atom": 23, "magnetic_order": "antiferromagnetic", "kind_of_order_is_decided_in_this_method": false}, "notes_on_the_results": {"notes": ["Part of Nb 4d lies far down, among the s bands, which pull its lower mark down to −7.9 eV, so that isn't given as a value.", "Within 1.5 eV of the Fermi level the density of states, per eV and atom and averaged over about 0.1 eV, is highest (0.77) at +0.95 eV. Within 1.5 eV of the Fermi level it is lowest (0.22) at −0.80 eV.", "The remaining notes are on the crystal's structure and ground state.", "The magnetic order is undecided, since the lowest states are too close to rank with confidence. Only some starts reach its moments, and DFT often gives such a metal moments that the real one lacks, so this one's may not be real."]}, "run_times": {"this_property": ["Our DFT code, r²SCAN single point with density of states (16 atoms, 1,008 k-points, 5,733-point k-mesh for the density of states, spin-polarised): 7.8 min on 16 vCPUs (AMD EPYC)."]}}